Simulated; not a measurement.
{"formula": "HoPd2Ge", "space_group": "Pnma", "property": "optical response and colour of a metal", "method": {"name": "r²SCAN", "program": "our DFT code", "known_error": "In our tests on 21 metals, its reflectance near 633 nm missed the measured one by 4 percentage points in the median, but by 19 to 28 in copper, TiN and AuAl₂, and in an earlier test by 38 in VN."}, "notes": ["The spectrum is that of independent particles, without local fields or spin–orbit coupling. The free electrons' damping isn't calculated, but taken as 0.1 eV. The transitions between bands are smeared by 0.1 eV, and their lifetimes, which would smooth peaks and dips, are left out.", "A reflectance is a flat surface's at normal incidence, and the colour is that of its mirror reflection in daylight. They and ε are means over polarisations. The film is free-standing and has that mean ε, and the sunlight is AM1.5G. The sphere is far smaller than the wavelength, and a value for a range is a mean over photon energy.", "The 4f electrons of Ho are held in the core, so every transition from or to them is missing.", "The lowest plasmon is taken as the first energy at which ε₁ rises through zero with an ε₂ under 2, or under 5 if that zero is sharp. The strongest peak of energy loss can lie far higher. Over 8 eV ε₁ often grazes zero, so the plasmon can be many eV wide, and another zero could have counted. Its energy hasn't been tested against measurement.", "The remaining notes are on the crystal's structure and ground state.", "Ho is calculated as trivalent, with its 4f electrons held in the core, so their moment and levels are left out. Its PAW file is pslibrary's, regenerated with an added f projector that was set by agreement with VASP."], "structure": {"cell": {"a": 7.316, "b": 7.07, "c": 5.557}, "sites": [["Ho", "4c", 0.028, 0.25, 0.1466], ["Pd", "8d", 0.1828, 0.0513, 0.5859], ["Ge", "4c", 0.3797, 0.25, 0.8553]], "relaxed_in": "r²SCAN", "starting_structure": "a calculated one from the Materials Project"}, "values": {"unscreened_plasma_energy_of_free_electrons_eV": 2.4, "least_unscreened_plasma_energy_over_polarisations_eV": 2.01, "polarisation_of_plasmon_and_onset": "along b", "lowest_plasmon_eV": 13.48, "interband_onset_eV": null, "reflectance_percent": {"450 nm": 47, "550 nm": 53, "633 nm": 54, "650 nm": 53}, "permittivity_at_633_nm": {"ε1": 3.6, "ε2": 24}, "interband_ε2": {"0.5 eV": 45, "0.75 eV": 37, "1 eV": 28, "1.25 eV": 26, "1.5 eV": 26, "2 eV": 24, "3 eV": 12, "5 eV": 7.3}, "colour_CIELAB": {"L*": 78, "a*": -2, "b*": 6, "C*": 6}, "sunlight_absorbed_by_an_opaque_piece_percent": 46, "daylight_through_a_10_nm_film_percent": 23, "width_of_hyperbolic_range_eV": 0.0, "absorption_of_a_small_sphere_in_water_um2_per_um3": {"400 to 700 nm": 16, "700 to 1350 nm": 4.8}, "mean_interband_ε2_from_800_to_2500_nm": 31}, "ground_state": {"method": "r²SCAN", "program": "our DFT code", "energy_above_hull_meV_per_atom": 0, "magnetic_order_without_4f_moments": "none"}, "notes_on_the_results": {"notes": ["The free electrons' plasma energy is 2.40 eV (2.3 along a, 2.9 along b and 2.0 along c). The plasmon is given for light polarised along b, where the crystal conducts best. That polarisation's ε₁ first rises through zero at 0.52 eV, but with an ε₂ of 56 that is too damped to count as a plasmon. The lowest zero that is sharp, or has little loss, is the plasmon at 13.48 eV.", "For light polarised along b, the ε₂ of the transitions between bands is already over 1 at 0.3 eV, the lowest energy that is looked at, so no onset is given. A clear window, in which it stays under 1 just above the plasmon, is looked for only where the plasmon lies under 5 eV.", "At 633 nm, by axis, ε is 7.7 + 32i along a, −0.20 + 18i along b and 3.4 + 21i along c. Depending on the polarisation, it reflects 58% along a, 53% along b and 52% along c, a contrast of 6 points.", "The absorption of a small sphere of it in water has no strong, clear peak between 0.5 and 5 eV, but rises to 59 μm² per μm³ by 5 eV. The sphere's plasmon needs ε₁ near −3.5 and a small ε₂.", "From 2.81 eV to 6.65 eV, ε₁ is negative for one polarisation and positive for another, and that is the widest of several such stretches. But to count as hyperbolic it has to be larger in size than ε₂ in both, and no such range is 0.05 eV wide. Within that stretch it comes nearest at 4.00 eV, where ε is −0.59 + 9.9i along a, −2.1 + 8.3i along b and 2.8 + 8.7i along c."]}, "run_times": {"this_property": ["Our DFT code, r²SCAN single point with independent-particle optics (16 atoms, 210 k-points, 105-point k-mesh for the optics, 269 bands, k·p interpolation between the k-points): 4.4 min on 4 vCPUs (AMD EPYC)."]}}